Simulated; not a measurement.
{"formula": "Ba2Ge", "space_group": "Pnma", "property": "electric field gradients and quadrupole couplings", "method": {"name": "r²SCAN", "program": "dft", "known_error": "In our tests on 74 crystals, 83 quadrupole couplings of various elements lay typically 10% from the measured ones, and within 25% four times in five, though small ones can be far off."}, "notes": ["The gradients are for atoms at rest. Vzz is the tensor's principal value of largest size. A coupling is the size of eQVzz/h, for the isotope's tabulated quadrupole moment Q (Stone, IAEA, INDC(NDS)-0833, 2021). A site's number counts its element's sites in the structure's order."], "caution": "Some of these results are doubtful; see the notes after them.", "structure": {"cell": {"a": 8.485, "b": 5.443, "c": 10.143}, "sites": [["Ba", "4c", 0.0174, 0.25, 0.1717], ["Ba", "4c", 0.1466, 0.25, 0.5846], ["Ge", "4c", 0.2491, 0.25, 0.9017]], "relaxed_in": "r²SCAN", "starting_structure": "a measured one from the Crystallography Open Database"}, "values": {"sites": {"Ba1": {"Vzz_1e21_V_per_m2": 5.15, "asymmetry": 0.21, "Vzz_axis": "at 21° to its shortest bond (to Ge)", "isotope": "137Ba", "quadrupole_coupling_size_MHz": 29.4, "highest_NQR_line_MHz": 14.8}, "Ba2": {"Vzz_1e21_V_per_m2": -4.79, "asymmetry": 0.95, "Vzz_axis": "along c", "isotope": "137Ba", "quadrupole_coupling_size_MHz": 27.3, "highest_NQR_line_MHz": 15.6}, "Ge": {"Vzz_1e21_V_per_m2": 0.79, "asymmetry": 0.15, "isotope": "73Ge", "quadrupole_coupling_size_MHz": 3.74, "highest_NQR_line_MHz": 0.623}}}, "ground_state": {"method": "r²SCAN", "program": "dft", "energy_above_hull_meV_per_atom": 0, "magnetic_order": "none"}, "notes_on_the_results": {"notes": ["Where the asymmetry is near 1, Vzz's sign and axis say little.", "The remaining notes are on the crystal's structure and ground state.", "In r²SCAN, a gap as narrow as this crystal's is often half the real one, or less."]}, "run_times": {"this_property": ["r²SCAN single point with electric field gradients (12 atoms, 90 k-points): 14 s on 4 vCPUs (AMD EPYC)."]}}